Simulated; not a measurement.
{"formula": "C7H8N2", "space_group": "I-4", "property": "refractive index and optical absorption", "method": {"name": "r²SCAN+rVV10 by independent particles, moved to HSE06's gap, without excitons, local fields, phonons or spin–orbit coupling", "program": "dft", "known_error": "In our tests on three crystals of molecules or rare-gas atoms the refractive index was 6 to 9% too high, partly because their relaxed cells are denser than the measured ones."}, "notes": ["Local fields, which are strong in a molecule or a molecular ion, would lower the index most along its bonds, and can halve the birefringence.", "The onsets rest on HSE06's gap, which is too narrow in such crystals, and leave out excitons, which lower a real edge and so take back much of that error, or reverse it. In our two tests, that gap lay 0.3 and 0.4 eV above the measured edge of absorption.", "Coordinates of k are in the reciprocal axes of the conventional cell.", "The remaining notes are on the crystal's structure and ground state.", "In a crystal of molecules, the gap in r²SCAN+rVV10 was typically 35 to 45% narrower than by G₀W₀ in our tests."], "values": {"refractive_index_at_long_wavelengths": 1.79, "electronic_permittivity": 3.19, "refractive_index_at_589_nm": 1.83, "refractive_index_at_589_nm_by_polarisation": {"across c": 1.8, "along c": 1.9}, "birefringence_at_long_wavelengths": 0.091, "birefringence_at_589_nm": 0.101, "abbe_number": 22, "onset_of_direct_absorption_at_1_per_μm_eV": 4.64, "onset_above_band_gap_eV": 0.02, "onset_of_direct_absorption_at_10_per_μm_eV": 4.69, "direct_absorption_at_589_nm_per_μm": 0, "efficiency_of_an_ideal_solar_cell_0.5_μm_thick_by_direct_absorption_percent": 0.0}, "structure": {"cell": {"a": 15.231, "c": 5.197}, "sites": [["C", "8g", 0.0868, 0.2102, 0.1549], ["C", "8g", 0.0817, 0.8567, 0.6305], ["C", "8g", 0.0975, 0.1198, 0.1665], ["C", "8g", 0.1151, 0.3608, 0.3213], ["C", "8g", 0.1221, 0.264, 0.3464], ["C", "8g", 0.1348, 0.8221, 0.4378], ["C", "8g", 0.1674, 0.2254, 0.5513], ["H", "8g", 0.0111, 0.848, 0.6212], ["H", "8g", 0.0241, 0.6247, 0.9813], ["H", "8g", 0.0396, 0.596, 0.3949], ["H", "8g", 0.0518, 0.24, -0.004], ["H", "8g", 0.0711, 0.0791, 0.0139], ["H", "8g", 0.1166, 0.6269, 0.7837], ["H", "8g", 0.1057, 0.7865, 0.2789], ["H", "8g", 0.1966, 0.266, 0.6999], ["N", "8g", 0.0909, 0.6283, 0.965], ["N", "8g", 0.0986, 0.3935, 0.0944]], "relaxed_in": "r²SCAN+rVV10", "starting_structure": "a measured one from the Crystallography Open Database"}, "ground_state": {"method": "r²SCAN+rVV10", "program": "dft", "energy_above_hull_meV_per_atom": 145, "magnetic_order": "none"}, "notes_on_the_results": {"notes": ["Every transition is moved up by 0.91 eV, which makes the least direct gap 4.63 eV, as in HSE06. That is also its band gap, to within 0.02 eV.", "The transition across r²SCAN+rVV10's least direct gap, at a point near k = (1, 0, 0.11), is weak: its Kane energy 2|p|²/m is 0.03 eV, as a mean over polarisations (0.00 across c and 0.10 along c). The first transition at that point whose mean Kane energy is 1 eV or more lies 0.58 eV higher. But absorption is strong just above that gap, so the transition across the least direct gap doesn't describe the edge.", "The polarisations' onsets lie close together: their spread, from where one reaches 1 per μm to where all do, is 0.01 eV.", "Up to 12 eV, the mean ε₂, smoothed by 0.1 eV, has peaks of 6.0 at 5.6 eV and 2.1 at 7.4 eV.", "The remaining notes are on the crystal's structure and ground state.", "Its volume ends 8% smaller than in the measured structure from which it began. The calculation leaves out thermal and zero-point expansion."]}, "run_times": {"this_property": ["HSE06 single point with band energies (68 atoms, 24 k-points, bands at 3 k-points): 46 s on 32 vCPUs (Intel Xeon).", "r²SCAN+rVV10 single point with independent-particle optics (68 atoms, 48 k-points, 12-point k-mesh for the optics, 246 bands, k·p interpolation between the k-points): 54 s on 16 vCPUs (Intel Xeon).", "r²SCAN+rVV10 single point with independent-particle optics (68 atoms, 48 k-points, 1 k-point for the optics, 99 empty bands): 59 s on 16 vCPUs (Intel Xeon).", "Together these used 55 vCPU-minutes."]}}